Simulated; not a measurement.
{"formula": "Ag3ZrTe4", "space_group": "P-43m", "property": "electric field gradients and quadrupole couplings", "method": {"name": "r²SCAN+rVV10", "program": "dft", "known_error": "In our tests on 74 crystals, 83 quadrupole couplings of various elements lay typically 10% from the measured ones, and within 25% four times in five, though small ones can be far off."}, "notes": ["The gradients are for atoms at rest. Vzz is the tensor's principal value of largest size.", "Spin–orbit coupling is left out, which can move the gradients at and beside Te. In our tests it moved some heavy elements' by next to nothing, and Bi's in Bi₂Se₃ by over half."], "caution": "Some of these results are doubtful; see the notes after them.", "structure": {"cell": {"a": 6.327}, "sites": [["Ag", "3c", 0, 0.5, 0.5], ["Zr", "1b", 0.5, 0.5, 0.5], ["Te", "4e", 0.2435, 0.2435, 0.2435]], "relaxed_in": "r²SCAN+rVV10", "starting_structure": "a calculated one from the Alexandria database"}, "values": {"sites": {"Ag": {"Vzz_1e21_V_per_m2": -2.9, "asymmetry": 0.0, "Vzz_axis": "along ⟨100⟩"}, "Zr": {"Vzz_1e21_V_per_m2": 0.0}, "Te": {"Vzz_1e21_V_per_m2": -21.0, "asymmetry": 0.0}}}, "ground_state": {"method": "r²SCAN+rVV10", "program": "dft", "energy_above_hull_meV_per_atom": 95, "magnetic_order": "none"}, "notes_on_the_results": {"notes": ["Among the atoms of Ag, Vzz lies along 3 different directions.", "By Löwdin's projections, Ag's d orbitals hold 9.81 electrons, and dxy + dx²−y² − (dxz + dyz)/2 − dz² is +0.03, with z along the axis of Vzz. These counts move charge from anions to cations, so they compare only between sites with like neighbours, and to about 0.03 electron. A positive imbalance makes Vzz more positive, but uneven p orbitals, which aren't counted, often outweigh it.", "At Te, a coarser mesh of k-points may change the gradient by up to a quarter, or by 0.04 × 10²¹ V/m² where it is small."]}, "run_times": {"this_property": ["r²SCAN+rVV10 single point with electric field gradients (8 atoms, 1,458 k-points): 11 s on 16 vCPUs (AMD EPYC).", "r²SCAN+rVV10 single point with electric field gradients (8 atoms, 686 k-points): 28 s on 4 vCPUs (AMD EPYC).", "r²SCAN+rVV10 single point (8 atoms, 500 k-points): 37 s on 4 vCPUs (AMD EPYC).", "Together these used 7.3 vCPU-minutes."]}}